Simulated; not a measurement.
{"material": "amorphous SiO₂/largely crystalline HfO₂ with an oxide layer of 75% Sc and 25% Ti", "family": "dipole layers between amorphous silica and largely crystalline hafnia", "design": {"dopant": "Ti", "codopant": "Sc", "share": 75}, "added_cations_1e14_per_cm2": {"Sc": 5.44, "Ti": 1.81}, "method": "Learned potentials made this structure. NEP89 quenched the two films, and PET-MAD relaxed them, and then, with every mass set to 25 u, melted the middle of the stack at 5000 K, held it at 3200 K for 4.5 ps, cooled it to 1400 K in 9 ps and then to 100 K, and relaxed it. r²SCAN at 500 eV (PAW, Γ point, dipole correction) then relaxed it for up to 12 steps, towards 0.12 eV/Å. Atoms tagged 0 stayed where the potentials put them, and those tagged 2 moved as one body. The undoped stacks' and crystalline oxides' values were calculated beforehand in the DFT code, with the same PAW files. A threshold shift is the vacuum step of a blank, which is the same stack with a layer of HfO₂, less this stack's.", "check_against_measurements": "This method missed its check: for six elements, differences between mean shifts were 0.32 V off, where 0.25 was allowed and predicting no change gives 0.44. That supports a large change's direction, and not its size. The other quantities are unchecked. Measured with Sc alone, in other stacks: −0.05 V for a whole film of its oxide, with fixed charge taken out (Adachi et al., ECS Transactions 11(4), 157, 2007). Measured with Ti alone, in other stacks: about +0.25 V for 1 nm of its oxide (Maeng et al., Applied Physics Letters 96, 082905, 2010).", "limits": "There is no silicon channel, gate metal or fixed charge, and the layer was put at the interface by hand. The potentials have no explicit long-range electrostatics. PET-MAD's energies favour large dipoles more than r²SCAN's do, so it probably exaggerates differences between layers. The slab's free faces can set its gap. The melt's height is fixed by an assumed volume for each oxide, which the added thickness mostly repeats.", "note": "This is one small glass. Its step scatters from glass to glass by 0.6 to 1.2 V, depending on the layer, so only the mean of many is a prediction. A state's shares are as the DFT code divides it among the atoms, and another division would give other shares.", "zero_of_the_shifts": "The blank only adds HfO₂ to HfO₂, which should shift nothing, yet its vacuum step lies 0.26 ± 0.05 V from that of the stack with no layer, for an unknown cause. So the zero of these shifts is unsure by about that much, and those from the blank were mostly more negative than the measured ones. This layer's mean shift is negative from the blank and positive from the stack with no layer, so the calculation doesn't show which way it moves a threshold.", "threshold_shift_of_all_cells_V": {"mean": -0.134, "standard_error": 0.06, "cells": 128, "mean_from_the_stack_with_no_layer": 0.131}, "r2SCAN": {"vacuum_step_hafnia_less_silica_eV": -0.916, "slab_gap_eV": 3.249, "highest_filled_state_shares": {"O": 0.96, "Si": 0.0, "Hf": 0.04, "Sc": 0.0, "Ti": 0.0}, "lowest_empty_state_shares": {"O": 0.23, "Si": 0.02, "Hf": 0.02, "Sc": 0.02, "Ti": 0.72}, "threshold_shift_V": -0.761, "largest_force_left_eV_per_angstrom": 0.084, "dopants": {"Sc": {"effective_coordination_number": 5.02, "oxygen_bond_angstrom": 2.085, "share_of_its_oxygens_on_Si": 0.27, "share_of_its_oxygens_on_Hf": 0.64}, "Ti": {"effective_coordination_number": 3.61, "oxygen_bond_angstrom": 1.823, "share_of_its_oxygens_on_Si": 0.25, "share_of_its_oxygens_on_Hf": 0.5}}, "Si_O_Si_bridges": 44, "oxygens_on_one_Si": 8, "O_O_bonds": 0}, "structure_from_the_learned_potentials": {"cell_angstrom": [10.5, 10.5, 29.0], "elements": "O O O O Si O O Si Si Si O O Si O O O O Si Si O O O O O Si Si O Si O O O O O Si Si Si O Si Si Si Si O O O O O O Si O O O O O O O O O O Si Si Si O O Si O O Si O O O Si O O O Hf O O Hf O O O Hf O O Hf O Hf Hf O O O O Hf Hf Hf O O O Hf Hf O O O O O O O Hf Hf Hf Hf O O Hf Hf O O O O Hf O O Hf Hf O Hf O Hf O O O Hf O O O O O O Hf O O O O O O O O O O Sc O O Ti Sc O O O O O O Sc Sc Ti Sc Sc", "tags": "010010111110011101101110100110101000000001110010011010100001000001101110212112121222212221121112211222222211111112221111121121121212121222221211111111111111111111111", "positions_angstrom": [[6.782, 2.084, 7.554], [9.98, 7.827, 10.382], [2.41, 1.189, 8.351], [6.141, 0.869, 5.314], [0.568, 6.971, 11.24], [6.708, 7.78, 6.582], [4.678, 7.765, 11.945], [9.356, 2.128, 11.337], [9.964, 4.8, 9.769], [6.306, 8.024, 11.926], [9.724, 3.31, 10.265], [4.824, 8.987, 5.435], [7.979, 6.825, 7.0], [5.078, 1.124, 12.601], [4.425, 6.215, 10.006], [0.64, 5.446, 10.705], [10.348, 5.186, 8.236], [2.678, 0.305, 9.728], [8.537, 7.204, 9.888], [9.706, 1.882, 7.956], [1.818, 1.069, 10.844], [6.852, 7.231, 13.216], [8.596, 5.6, 10.106], [5.014, 4.557, 7.751], [5.446, 0.351, 11.219], [10.426, 5.354, 6.62], [1.465, 5.712, 6.168], [1.653, 1.696, 12.314], [2.158, 9.332, 9.346], [2.702, 5.34, 8.446], [2.662, 2.991, 12.43], [10.083, 3.88, 6.064], [7.982, 2.228, 12.131], [9.359, 0.531, 8.79], [7.016, 2.098, 5.941], [4.957, 0.007, 6.042], [5.346, 5.989, 5.492], [6.513, 0.741, 8.411], [1.21, 9.049, 8.074], [5.143, 7.518, 6.102], [9.977, 2.309, 6.41], [7.171, 7.628, 10.613], [0.093, 2.09, 12.425], [2.077, 0.686, 13.51], [9.336, 6.486, 6.125], [7.905, 10.429, 8.429], [4.086, 10.45, 10.427], [2.366, 6.455, 7.319], [0.948, 1.643, 6.075], [6.35, 9.637, 11.817], [6.2, 1.108, 9.97], [7.331, 5.355, 7.19], [10.375, 7.031, 12.69], [8.602, 1.874, 5.601], [3.959, 3.719, 10.181], [1.222, 7.476, 7.864], [6.362, 3.542, 5.541], [3.753, 7.246, 6.965], [2.174, 0.802, 6.755], [3.608, 6.781, 11.299], [5.979, 4.816, 6.47], [10.334, 9.829, 8.35], [5.356, 10.391, 7.64], [4.13, 4.898, 9.067], [1.809, 9.721, 6.727], [2.13, 7.461, 11.258], [3.879, 3.87, 11.815], [3.577, 0.885, 5.934], [9.426, 0.809, 10.374], [5.282, 3.88, 12.528], [10.426, 7.182, 14.277], [8.545, 7.534, 8.32], [7.721, 5.642, 21.86], [9.795, 6.783, 20.044], [2.469, 6.761, 22.156], [2.407, 7.059, 20.035], [8.073, 5.144, 16.737], [9.471, 1.51, 22.157], [5.654, 9.508, 19.314], [7.719, 8.168, 21.667], [4.478, 7.182, 17.783], [4.219, 4.177, 23.256], [4.211, 2.921, 21.673], [5.97, 8.134, 23.619], [2.469, 1.512, 22.158], [7.63, 4.12, 14.294], [5.971, 6.76, 22.151], [4.219, 9.426, 23.254], [2.472, 5.327, 23.686], [0.069, 7.502, 17.678], [3.889, 6.7, 14.725], [0.716, 8.168, 21.67], [6.297, 5.984, 17.882], [1.293, 3.125, 16.796], [4.315, 2.765, 19.568], [5.973, 5.326, 23.68], [0.718, 2.918, 21.675], [0.761, 1.679, 18.168], [4.5, 3.408, 16.526], [5.97, 1.51, 22.156], [9.47, 2.882, 23.628], [2.467, 8.134, 23.626], [5.97, 0.074, 23.683], [2.471, 0.076, 23.684], [4.219, 0.395, 21.864], [7.719, 2.918, 21.672], [10.296, 2.72, 15.528], [7.614, 3.024, 19.592], [9.495, 0.715, 18.333], [0.742, 8.181, 19.518], [4.13, 8.16, 19.501], [8.089, 2.246, 17.734], [2.44, 1.339, 16.159], [0.719, 9.423, 23.255], [7.72, 9.422, 23.253], [9.47, 0.073, 23.684], [7.354, 1.633, 15.357], [9.157, 1.778, 20.028], [7.923, 7.418, 18.111], [8.48, 3.257, 15.902], [10.388, 10.171, 16.802], [7.72, 0.393, 21.866], [7.144, 6.05, 14.806], [9.441, 5.834, 18.28], [9.469, 8.131, 23.622], [7.418, 8.694, 19.565], [2.879, 1.454, 19.97], [7.721, 4.176, 23.253], [6.031, 1.853, 20.068], [9.469, 5.325, 23.682], [3.027, 9.396, 15.351], [0.72, 4.174, 23.259], [7.774, 10.076, 17.558], [5.969, 2.885, 23.624], [9.508, 9.51, 19.488], [0.72, 0.391, 21.865], [0.722, 5.64, 21.866], [2.468, 2.885, 23.629], [9.472, 6.759, 22.153], [4.211, 8.17, 21.67], [0.173, 4.44, 17.737], [4.219, 5.644, 21.865], [2.776, 4.149, 15.546], [3.041, 3.269, 18.015], [5.646, 4.95, 16.094], [5.508, 4.152, 18.585], [9.038, 6.838, 15.055], [6.432, 7.361, 16.106], [0.072, 8.701, 14.778], [4.55, 8.162, 15.972], [3.27, 5.423, 12.26], [5.492, 10.075, 15.704], [6.47, 0.694, 16.698], [2.536, 0.729, 18.163], [5.056, 1.631, 17.624], [1.132, 6.171, 14.69], [7.896, 4.931, 19.241], [6.002, 7.014, 19.921], [2.454, 9.323, 18.818], [4.89, 2.32, 14.937], [3.985, 0.63, 14.49], [1.283, 10.278, 15.235], [2.755, 5.509, 14.302], [9.232, 8.564, 16.568], [6.494, 2.556, 13.383]]}, "structure_after_r2SCAN": {"cell_angstrom": [10.5, 10.5, 29.0], "elements": "O O O O Si O O Si Si Si O O Si O O O O Si Si O O O O O Si Si O Si O O O O O Si Si Si O Si Si Si Si O O O O O O Si O O O O O O O O O O Si Si Si O O Si O O Si O O O Si O O O Hf O O Hf O O O Hf O O Hf O Hf Hf O O O O Hf Hf Hf O O O Hf Hf O O O O O O O Hf Hf Hf Hf O O Hf Hf O O O O Hf O O Hf Hf O Hf O Hf O O O Hf O O O O O O Hf O O O O O O O O O O Sc O O Ti Sc O O O O O O Sc Sc Ti Sc Sc", "tags": "010010111110011101101110100110101000000001110010011010100001000001101110212112121222212221121112211222222211111112221111121121121212121222221211111111111111111111111", "positions_angstrom": [[6.782, 2.084, 7.554], [10.111, 7.883, 10.313], [2.41, 1.189, 8.351], [6.141, 0.869, 5.314], [0.734, 7.068, 11.164], [6.708, 7.78, 6.582], [4.845, 7.864, 11.816], [9.517, 2.174, 11.315], [10.049, 4.862, 9.794], [6.44, 8.222, 11.875], [9.879, 3.358, 10.254], [4.824, 8.987, 5.435], [7.979, 6.825, 7.0], [5.226, 1.411, 12.557], [4.514, 6.257, 9.901], [0.755, 5.526, 10.68], [10.348, 5.186, 8.236], [2.717, 0.348, 9.738], [8.645, 7.271, 9.888], [9.706, 1.882, 7.956], [1.915, 1.202, 10.828], [7.046, 7.506, 13.169], [8.698, 5.679, 10.191], [5.014, 4.557, 7.751], [5.49, 0.522, 11.229], [10.426, 5.354, 6.62], [1.465, 5.712, 6.168], [1.813, 1.843, 12.298], [2.173, 9.382, 9.339], [2.702, 5.34, 8.446], [2.781, 3.164, 12.435], [10.083, 3.88, 6.064], [8.141, 2.337, 12.084], [9.359, 0.531, 8.79], [7.016, 2.098, 5.941], [4.957, 0.007, 6.042], [5.346, 5.989, 5.492], [6.513, 0.741, 8.411], [1.21, 9.049, 8.074], [5.143, 7.518, 6.102], [9.977, 2.309, 6.41], [7.322, 7.831, 10.585], [0.232, 2.15, 12.428], [2.361, 0.88, 13.467], [9.336, 6.486, 6.125], [7.905, 10.429, 8.429], [4.125, 10.528, 10.476], [2.366, 6.455, 7.319], [0.948, 1.643, 6.075], [6.406, 9.829, 11.844], [6.215, 1.204, 9.935], [7.331, 5.355, 7.19], [10.645, 7.228, 12.647], [8.602, 1.874, 5.601], [4.022, 3.766, 10.212], [1.222, 7.476, 7.864], [6.362, 3.542, 5.541], [3.753, 7.246, 6.965], [2.174, 0.802, 6.755], [3.766, 6.89, 11.191], [5.979, 4.816, 6.47], [10.334, 9.829, 8.35], [5.356, 10.391, 7.64], [4.13, 4.898, 9.067], [1.809, 9.721, 6.727], [2.293, 7.55, 11.117], [4.013, 4.013, 11.834], [3.577, 0.885, 5.934], [9.5, 0.842, 10.367], [5.444, 4.131, 12.484], [10.805, 7.533, 14.202], [8.545, 7.534, 8.32], [8.309, 6.179, 21.739], [10.376, 7.257, 19.911], [3.057, 7.298, 22.036], [2.972, 7.572, 19.92], [8.556, 5.512, 16.633], [10.059, 2.047, 22.037], [6.195, 10.017, 19.234], [8.307, 8.706, 21.547], [4.995, 7.647, 17.698], [4.807, 4.715, 23.136], [4.799, 3.458, 21.553], [6.558, 8.671, 23.499], [3.057, 2.05, 22.037], [7.985, 4.46, 14.17], [6.559, 7.297, 22.031], [4.807, 9.964, 23.134], [3.06, 5.864, 23.566], [0.58, 7.985, 17.536], [4.31, 7.074, 14.618], [1.304, 8.705, 21.55], [6.808, 6.458, 17.79], [1.756, 3.552, 16.708], [4.86, 3.277, 19.468], [6.561, 5.863, 23.559], [1.306, 3.456, 21.554], [1.298, 2.058, 18.035], [4.969, 3.858, 16.433], [6.558, 2.047, 22.036], [10.058, 3.42, 23.507], [3.055, 8.672, 23.505], [6.558, 0.611, 23.562], [3.059, 0.613, 23.563], [4.807, 0.932, 21.743], [8.307, 3.455, 21.551], [10.749, 3.203, 15.443], [8.196, 3.518, 19.484], [10.005, 1.18, 18.224], [1.294, 8.664, 19.374], [4.677, 8.67, 19.395], [8.601, 2.696, 17.633], [2.908, 1.731, 16.019], [1.307, 9.96, 23.134], [8.308, 9.96, 23.132], [10.058, 0.61, 23.564], [7.784, 1.992, 15.301], [9.741, 2.286, 19.904], [8.462, 7.879, 17.982], [8.905, 3.646, 15.774], [10.73, 10.626, 16.619], [8.308, 0.93, 21.745], [7.552, 6.396, 14.733], [9.978, 6.304, 18.161], [10.057, 8.668, 23.502], [7.963, 9.181, 19.434], [3.439, 1.955, 19.873], [8.309, 4.713, 23.132], [6.597, 2.394, 19.955], [10.057, 5.862, 23.561], [3.473, 9.742, 15.312], [1.308, 4.712, 23.138], [8.228, 10.512, 17.515], [6.557, 3.423, 23.504], [10.058, 9.983, 19.366], [1.308, 0.929, 21.744], [1.31, 6.177, 21.745], [3.056, 3.422, 23.509], [10.06, 7.296, 22.032], [4.799, 8.707, 21.549], [0.732, 4.9, 17.695], [4.807, 6.181, 21.744], [3.24, 4.541, 15.457], [3.524, 3.687, 17.904], [6.099, 5.401, 15.98], [5.993, 4.65, 18.442], [9.424, 7.243, 14.997], [6.921, 7.779, 16.017], [0.48, 9.068, 14.623], [5.017, 8.538, 15.863], [3.431, 5.596, 12.225], [5.9, 10.483, 15.681], [6.898, 1.096, 16.649], [3.163, 1.232, 18.045], [5.488, 2.071, 17.57], [1.527, 6.573, 14.67], [8.428, 5.428, 19.138], [6.565, 7.522, 19.795], [3.01, 9.819, 18.684], [5.333, 2.685, 14.909], [4.302, 1.014, 14.498], [1.693, 10.568, 15.205], [3.14, 5.905, 14.246], [9.629, 8.984, 16.447], [6.76, 2.897, 13.333]]}, "run_times": ["melt and quench of 2 cells with the learned potential PET-MAD, 64 runs (165 atoms): 2,443 to 5,454 s each on 4 vCPUs (AMD EPYC, Intel Xeon).", "r²SCAN relaxation, 128 runs (165 atoms): 82 to 1,142 s each on 16 vCPUs (AMD EPYC, Intel Xeon).", "HSE06 single point, 4 runs (165 atoms): 401 to 666 s each on 16 vCPUs (AMD EPYC)."]}